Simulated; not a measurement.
{"formula": "La2Fe3B5", "space_group": "C2", "property": "plasma frequency and Fermi velocity", "method": {"name": "r²SCAN", "program": "The DFT code and BoltzTraP2 26.3.1", "known_error": "In our tests on 28 metals, its plasma frequencies missed the measured ones by 13% in the median and were mostly too high, most of all in the magnets Fe and FeSn, at 1.7 and 2.6 times the measured."}, "notes": ["BoltzTraP2 interpolated the bands from 1079 irreducible k-points. The sums over the Fermi surface are at 300 K, without spin–orbit coupling, averaged over magnetic domains. The plasma frequency is Drude's, unscreened. All electrons are taken to have one mean free path λ, which isn't calculated. Correlations that make electrons heavier are left out.", "These are the figures of the magnetic order that is given, and can change much with that order.", "The remaining notes are on the crystal's structure and ground state.", "r²SCAN puts the magnetic metals Cr, Fe and Co too low in energy beside many of their compounds, so one that has been made can seem unstable, most of all where that element is among its competing phases.", "r²SCAN can give a metal moments that are too large, or that the real one lacks, and can choose the wrong order."], "structure": {"cell": {"a": 10.584, "b": 3.877, "c": 7.754, "beta": 124.93}, "sites": [["La", "4c", 0.1734, 0, 0.7632], ["Fe", "2a", 0, 0.8012, 0], ["Fe", "4c", 0.1359, 0.5126, 0.4135], ["B", "2b", 0, 0.5089, 0.5], ["B", "4c", 0.0274, 0.2918, 0.1234], ["B", "4c", 0.1402, 0.0034, 0.3226]], "relaxed_in": "r²SCAN", "starting_structure": "a guess, made by putting other elements into a structure that a learned potential had relaxed, and scaling its cell"}, "values": {"plasma_frequency_eV": 1.34, "rms_fermi_velocity_1e5_m_per_s": 1.53, "resistivity_times_mean_free_path_1e-16_ohm_m2": 44.6, "lowest_plasma_frequency_eV": 1.14, "highest_plasma_frequency_eV": 1.6, "resistivity_times_mean_free_path_along_best_axis_1e-16_ohm_m2": 34.8, "resistivity_times_mean_free_path_along_worst_axis_1e-16_ohm_m2": 56.2}, "ground_state": {"method": "r²SCAN", "program": "dft", "energy_above_hull_meV_per_atom": 112, "magnetic_order": "antiferromagnetic"}, "notes_on_the_results": {"notes": ["The plasma frequency is 1.60 eV at 10° from a, 1.25 along b and 1.14 at 10° from the normal to the ab plane, with a root mean square of 1.34. On their own k-mesh, these sums have 0.39 states per eV and atom at the Fermi level.", "The resistivity times λ is 34.8 × 10⁻¹⁶ Ω m² at 11° from a, 48.2 along b and 56.2 at 11° from the normal to the ab plane, with a harmonic mean of 44.6."]}, "run_times": {"this_property": ["r²SCAN single point with band energies, 6 runs (20 atoms, 384 k-points, spin-polarised): from 2.0 min (bands at 148 k-points) to 3.7 min (bands at 539 k-points) on 16 vCPUs (AMD EPYC), summing to 17 min.", "BoltzTraP2, band interpolation and Boltzmann transport, 3 runs (20 atoms, 10 bands): from 4 s (148 irreducible k-points) to 8 s (1,079 irreducible k-points) on 4 vCPUs (AMD EPYC), summing to 17 s.", "Together these used 4.7 vCPU-hours."]}}